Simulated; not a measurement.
{"step": "CH3CH2I* → C2H5* + I*", "covered_by": "(CH3)3CN*, 5 in the cell, or 2.9 a nm²", "face": "Mo(110)", "about": "Part of a network of reactions for the thermal atomic layer deposition of Mo on itself. The slab was cut from the crystal at rev-vdW-DF2's lattice (a = 3.149 Å), and is 6.7 Å thick, with its lowest 50% of atoms held. In rev-vdW-DF2's tests of this slab with Cl, CO and an adatom, a finer k-mesh than the energies' moved an energy of adsorption by up to 0.03 eV (1.5%), a wider cell (where the site was the same) by 0.02 eV (0.8%), and more held layers by 0.02 eV (0.9%), where the percentages are of those energies' mean size. ", "method": "Plane-wave PAW DFT in our DFT code. rev-vdW-DF2 made the structures and vibrations, from starts that learned potentials proposed, and r²SCAN+rVV10, optB88-vdW and RPBE are single points on those structures. optB88-vdW is close kin to rev-vdW-DF2, so their agreement shows little. RPBE has no dispersion, so it binds large fragments too weakly, to the slab and to each other. A star marks what is adsorbed. Energies are electronic, with no zero-point energy unless they say so. PET-MAD ran with D3 dispersion. The slab is Mo100, with its lowest 50 atoms held, in a cell of 1.75 nm² by 25 Å, with a dipole correction. Its k-mesh is 2×2 shifted for structures and 3×3 for energies, which are extrapolated from a Gaussian smearing of 0.2 eV. Each energy had a search for lower electronic states. rev-vdW-DF2's also tested for a magnet, and the other methods have spin only where it found one. In a bond or a structure the slab's atoms are marked (s) and the layer's (l), and z is from the slab's highest atom under the layer alone. Atoms count as bonded within 1.22 times the sum of their covalent radii plus 0.1 Å, and hollows of different stacking aren't told apart. Wavenumbers are with the slab held still, so by the reduced mass the stretch of a bond to one of its atoms is too low, by up to about half where that atom is much the lighter. The layer is held still too, so the stretch of a heavy atom's bond to one of its light atoms can be several times too low. The layer's copies are spectators, and whatever the equation names is added to them. Every structure has that same count, which stay whole on the slab but are arranged anew, and its energy is taken against the layer alone, as its own search arranged it, which needn't be the lowest way. What is added can squeeze the spectators into the rest of a small cell, which can cost more than on a wide face at this coverage. Only a metal atom that is added, bare or in a complex, may bond to spectators, and not if one of its ligands is their like. Any other bond to one counts as another species, and so as another step. Whether such a layer would form, or last at a process's temperature, isn't tested here. Each reactant and product is at its lowest found, in a cell of its own with the whole layer.", "the_layer_alone_in_rev-vdW-DF2": {"copies_by_their_bonds": {"N to 3 Mo": 5}}, "search": "The learned potential PET-MAD began 18 scans and 40 guesses with the bonds half made, tried tops in 112 further arrangements of the spectators, and refined the lowest. DFT tried 2 of its lowest paths, and a lower one may exist. Moves between sites, of the spectators too, are taken to be faster than the step.", "known_errors": ["Against 15 barriers of small molecules on Ru, Rh, Ir and NiAl, derived from measurements (three are those of functionals that match molecular beams, one of them RPBE), the mean absolute error was 0.41 eV (46% of the mean size) in rev-vdW-DF2, 0.50 (55%) in r²SCAN+rVV10, 0.35 (39%) in optB88-vdW and 0.16 (18%) in RPBE. On average rev-vdW-DF2 put the 7 from the gas 0.56 eV (77%) too low, the 5 splittings on the surface 0.29 eV (31%) too low and the 3 recombinations 0.28 eV (22%) too high. In rev-vdW-DF2, 29 differences between them of over 0.2 eV (0.87 on average) were 58% off, and 86% had the right sign. So rev-vdW-DF2 missed our pass mark (0.2 eV and 25%, with differences under 50% off and 85% right in sign). RPBE met it. Trends between faces are barely tested. No measured case had a halogen, a precursor or a large ligand, or was on Mo or a silicide.", "That check is of clean faces. Among spectators only two values were checked, water's binding among O on Ru and CO's barrier to burning among O on Rh (with 0.44 of a layer, against the measured 0.5), and the mean absolute error was 0.18 eV (20% of the mean size) in rev-vdW-DF2, 0.33 (37%) in r²SCAN+rVV10, 0.18 (21%) in optB88-vdW and 0.27 (30%) in RPBE. These are too few for a pass.", "A lower arrangement may exist. A fragment that is no step's reactant has seldom had such a start.", "Of 161 random states and tops on covered faces, a search twice as long from another seed found one lower by over 0.1 eV for 29 (18%), by 1.12 eV at most, and only a higher one for 25. It found one for 1 of the 2 that had none.", "In 14 random cases with no spin in the narrower cells, VASP's r²SCAN+rVV10 gave the saddles' heights over their two ends within 0.008 eV of this program's on average (1.0% of their mean size), and 0.04 eV at worst."], "outcome": "The top is a saddle that was converged on DFT's forces, with a negative curvature along its mode. DFT relaxations from its two sides gave the structures before and after it. Those could stop at 0.05 eV/Å, so either may be a shelf and no true minimum.", "top_above_the_reactants_eV": {"covered": {"rev-vdW-DF2": 0.31, "r²SCAN+rVV10": 0.29, "optB88-vdW": 0.31, "RPBE": 0.64, "range": "0.35 eV, 90% of their mean size (0.02 eV without RPBE)"}, "clean": {"rev-vdW-DF2": 0.25, "r²SCAN+rVV10": 0.24, "optB88-vdW": 0.26, "RPBE": 0.31}}, "top_above_the_free_molecule_eV": {"covered": {"rev-vdW-DF2": -0.67, "r²SCAN+rVV10": -0.86, "optB88-vdW": -0.73, "RPBE": 1.07, "range": "1.93 eV, 232% of their mean size (0.19 eV without RPBE)", "signs": "differ, but only by RPBE's"}, "clean": {"rev-vdW-DF2": -1.16, "r²SCAN+rVV10": -1.31, "optB88-vdW": -1.15, "RPBE": -0.24}}, "top_above_the_products_eV": {"covered": {"rev-vdW-DF2": 2.35, "r²SCAN+rVV10": 2.61, "optB88-vdW": 2.23, "RPBE": 1.94, "range": "0.67 eV, 29% of their mean size (0.38 eV without RPBE)"}, "clean": {"rev-vdW-DF2": 2.32, "r²SCAN+rVV10": 2.55, "optB88-vdW": 2.22, "RPBE": 2.0}}, "reaction_energy_eV": {"covered": {"rev-vdW-DF2": -2.04, "r²SCAN+rVV10": -2.33, "optB88-vdW": -1.91, "RPBE": -1.31, "range": "1.02 eV, 54% of their mean size (0.42 eV without RPBE)", "signs": "agree"}, "clean": {"rev-vdW-DF2": -2.07, "r²SCAN+rVV10": -2.31, "optB88-vdW": -1.96, "RPBE": -1.69}}, "rise_of_the_top_from_the_clean_face_eV": {"rev-vdW-DF2": 0.48, "r²SCAN+rVV10": 0.45, "optB88-vdW": 0.42, "RPBE": 1.31, "range": "0.89 eV, 134% of their mean size (0.06 eV without RPBE)", "signs": "agree"}, "rates": {"about": "By transition-state theory, at kT/h over the highest in free energy of the top and the two sides, with no tunnelling, diffusion or count of equivalent paths. Where two fragments meet, a constant is per site, and is to be multiplied by both coverages. The adsorbate's atoms vibrate harmonically on a rigid slab, with imaginary modes and those under 50 cm⁻¹ raised to that, which understates the entropy of what is loosely bound. They leave out the layer's own vibrations and the entropy of its arrangements.", "°C": [200, 300, 400], "forward": {"rev-vdW-DF2_zero_point_change_to_the_top_eV": -0.05, "rev-vdW-DF2_prefactor_over_the_top_at_300_°C_per_s": "2.4e+12", "log10_rate_constant_per_s": {"rev-vdW-DF2": [9.6, 10.1, 10.5], "r²SCAN+rVV10": [9.9, 10.3, 10.7], "optB88-vdW": [9.6, 10.1, 10.5], "RPBE": [6.1, 7.3, 8.0], "range": [3.8, 3.0, 2.7], "range_without_RPBE": [0.3, 0.2, 0.2]}}, "backward": {"rev-vdW-DF2_zero_point_change_to_the_top_eV": -0.01, "rev-vdW-DF2_prefactor_over_the_top_at_300_°C_per_s": "5.1e+13", "log10_rate_constant_per_s": {"rev-vdW-DF2": [-11.3, -6.9, -3.7], "r²SCAN+rVV10": [-14.1, -9.2, -5.7], "optB88-vdW": [-10.1, -5.8, -2.8], "RPBE": [-7.0, -3.3, -0.7], "range": [7.1, 5.9, 5.0], "range_without_RPBE": [4.0, 3.4, 2.9]}}, "from_the_gas": {"about": "Of an ideal gas that is trapped at every collision, and then either leaves or takes this step, on 15 sites a nm². It assumes a free way to where the path begins, which may be a ready hole in the layer, so the real chance may be orders of magnitude lower.", "collisions_per_site_and_s_at_10_Pa": [6500.0, 5900.0, 5400.0], "log10_chance_per_collision_if_the_way_in_is_free": {"rev-vdW-DF2": [0.0, 0.0, 0.0], "r²SCAN+rVV10": [0.0, 0.0, 0.0], "optB88-vdW": [0.0, 0.0, 0.0], "RPBE": [-15.1, -13.0, -11.5], "range": [15.1, 13.0, 11.5], "range_without_RPBE": [0.0, 0.0, 0.0]}}}, "in_rev-vdW-DF2": {"apart": {"CH3CH2I*": "I to 3 Mo", "C2H5*": "C to 3 Mo; H to 1 Mo (×2); C to 1 Mo", "I*": "I to 3 Mo"}, "along_the_path": {"before": {"eV_against_the_top_on_the_structures_mesh": -0.22, "parting_C5–I8_Å": 2.45, "bonded": "I to 3 Mo"}, "top": {"eV_against_the_top_on_the_structures_mesh": 0.0, "parting_C5–I8_Å": 2.84, "bonded": "I to 4 Mo"}, "after": {"eV_against_the_top_on_the_structures_mesh": -1.7, "parting_C5–I8_Å": 3.41, "bonded": "C to 2 Mo; H to 1 Mo; I to 4 Mo"}}, "at_the_top": {"bonds_to_the_slab_Å": {"I8–Mo(s)": [2.8, 2.8, 2.9, 3.38]}, "own_bonds_Å": {"C1–H2": 1.11, "C1–H3": 1.1, "C1–H4": 1.1, "C1–C5": 1.49, "C5–H6": 1.09, "C5–H7": 1.09}, "bader_charge_e": -0.46, "bader_charges_e": {"C1": 0.04, "H2": -0.01, "H3": -0.0, "H4": -0.0, "C5": -0.16, "H6": -0.01, "H7": 0.0, "I8": -0.32}, "work_function_eV": {"the_layer_alone": 3.5, "with_it": 3.42}, "wavenumbers_cm-1": "172i 68 74 86 120 130 139 179 223 364 732 816 954 1052 1161 1339 1392 1408 1430 2849 2935 2988 2995 3083", "to_the_nearest_spectators_Å": ["H6–H(l) 2.04", "H4–H(l) 2.38", "I8–H(l) 2.95"], "structure_Å": "C1 0.00 0.00 3.93; H2 0.32 -0.55 4.83; H3 -0.28 1.01 4.27; H4 0.88 0.10 3.27; C5 -1.11 -0.71 3.23; H6 -0.85 -1.46 2.49; H7 -1.99 -0.98 3.83; I8 -2.99 1.13 2.15; Mo(s) -5.07 2.61 -0.07; Mo(s) -4.20 0.05 -0.12; Mo(s) -2.34 2.64 -0.12; Mo(s) -1.40 0.03 -0.02; H(l) 0.65 -2.63 3.23; H(l) 3.12 -0.59 2.86; H(l) -0.85 2.98 3.00"}}, "notes": ["Some of the clean face's values are from a cell of another width.", "In RPBE the reactant lies above the free molecule at this structure, so barriers and rates from that state mean little there."], "doubts": ["The barrier to getting through the layer from the gas has no estimate here, and may be what limits this step."], "run_times": ["a search for a fragment's layers with the learned potential PET-MAD (226 atoms): 4,236 s on 16 vCPUs (AMD EPYC).", "anneals by molecular dynamics, and relaxations with a learned potential, and not DFT (170 atoms): 142 s on one shared H100.", "relaxations with a learned potential, and not DFT (170 atoms): 2 s on one shared H100.", "rev-vdW-DF2 relaxation of a slab in our DFT code, 4 runs (170 atoms): 277 to 563 s each on 16 vCPUs (AMD EPYC).", "a run of our DFT code that needed more memory, 2 runs (170 to 178 atoms): 297 to 486 s each on 16 vCPUs (AMD EPYC).", "rev-vdW-DF2 single point on a slab in our DFT code, with a search for lower electronic states, 2 runs (170 to 178 atoms): 303 to 483 s each on 32 vCPUs (AMD EPYC).", "a search for a fragment's poses with the learned potential PET-MAD (108 atoms): 541 s on 16 vCPUs (AMD EPYC).", "a search for a step's saddles with the learned potential PET-MAD, 2 runs (108 to 178 atoms): 1,300 to 4,202 s each on 16 vCPUs (AMD EPYC, Intel Xeon).", "a search for a fragment's poses among spectators with the learned potential PET-MAD (178 atoms): 696 s on 16 vCPUs (AMD EPYC).", "rev-vdW-DF2 search for a saddle and its ends in our DFT code, with the learned potential PET-MAD choosing the steps (178 atoms): 2,333 s on 16 vCPUs (Intel Xeon).", "r²SCAN+rVV10 single point on a slab in our DFT code, with a search for lower electronic states, 2 runs (170 to 178 atoms): 345 to 346 s each on 16 vCPUs (AMD EPYC).", "optB88-vdW single point on a slab in our DFT code, with a search for lower electronic states, 2 runs (170 to 178 atoms): 108 to 116 s each on 16 vCPUs (AMD EPYC).", "RPBE single point on a slab in our DFT code, with a search for lower electronic states, 2 runs (170 to 178 atoms): 92 to 95 s each on 16 vCPUs (AMD EPYC).", "rev-vdW-DF2 single point on a slab in our DFT code, with a search for lower electronic states (170 atoms): 82 s on 16 vCPUs (AMD EPYC).", "rev-vdW-DF2 force constants of an adsorbate by finite differences in our DFT code, 2 runs (178 atoms): 995 to 1,013 s each on 16 vCPUs (AMD EPYC)."]}